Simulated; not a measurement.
{"formula": "UPTe", "space_group": "I4/mmm", "property": "Bader charges", "method": {"name": "r²SCAN, with Bader's analysis of the density", "program": "our DFT code", "known_error": "In our tests on over 100 crystals, our DFT code's and VASP's mean charges of an element differed by 0.01 e in the median, and by about 0.3 e at most, in perchlorates, where our DFT code's match a calculation with all the electrons."}, "notes": ["A Bader charge is not an oxidation state: in a salt it's usually smaller, and in an alloy it also counts how the atoms share the space.", "Our own script averages the atoms' charges, and gives any maximum of the density on a bond between two like atoms of a non-metal or metalloid to those atoms.", "Electrons between the atoms, as in an electride, count as an atom's unless the density has a maximum there.", "The values leave out spin–orbit coupling.", "The remaining notes are on the crystal's structure and ground state.", "A partly filled 5f shell has several states in r²SCAN, and a calculation can end in one that is up to 0.1 eV per atom above the lowest, with another gap and another ranking of the magnetic orders. In our tests, r²SCAN's volumes for metals with moments on uranium ran from 4% too small to 7% too large.", "DFT can miss strong correlation in the 5f bands of uranium, so the real states at the Fermi level may be quite different.", "r²SCAN can give a metal moments that are too large, or that the real one lacks, and can choose the wrong order."], "caution": "The crystal's structure or ground state is in some doubt; see the notes after the results.", "values": {"mean_charges_e": {"U": 1.69, "P": -0.82, "Te": -0.87}, "mean_basin_volumes_Å3": {"U": 20.1, "P": 20.5, "Te": 32.6}}, "structure": {"cell": {"a": 4.141, "c": 17.098}, "sites": [["U", "4e", 0, 0, 0.1115], ["P", "4c", 0, 0.5, 0], ["Te", "4e", 0, 0, 0.3161]], "relaxed_in": "r²SCAN", "starting_structure": "a measured one from the Crystallography Open Database"}, "ground_state": {"method": "r²SCAN", "program": "our DFT code", "energy_above_hull_meV_per_atom": 6, "magnetic_order": "antiferromagnetic"}, "notes_on_the_results": {"notes": ["The remaining notes are on the crystal's structure and ground state.", "The ground state's moments on uranium are the spins alone, without the orbital moments that spin–orbit coupling brings. The real moments on uranium, and their order, may be quite different, and in many such metals they vanish.", "A distortion to a lower symmetry strains the crystal by up to 0.5%, which is averaged out in the structure that is given."]}, "run_times": {"this_property": ["Our DFT code, r²SCAN single point with Bader charges (12 atoms, 288 k-points, spin-polarised): 2.0 min on 16 vCPUs (AMD EPYC)."]}}